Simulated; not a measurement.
{"material": "amorphous Ge₀.₉Hf₀.₁O₁.₂₂N₀.₅₂ on 4H-SiC", "family": "amorphous insulators on GaN and silicon carbide", "design": {"channel": "4H-SiC", "host": "Ge", "guest": "Hf", "share": 0.1, "nitrogen": 0.3}, "what": "one periodic stack of amorphous Ge₀.₉Hf₀.₁O₁.₂₂N₀.₅₂ and 4H-SiC(0001), with two interfaces", "formula": "Hf4C120Ge36H24N24O56Si120", "method": "Quenched from the melt with the learned potential PET-MAD, and partly relaxed in r²SCAN with the channel's inner planes held. The barriers use this stack's line-up, HSE06 edges for the channel, and dielectric-dependent PBE0 edges for the vibrating glass. The channel is two mirrored halves, whose backs are capped with hydrogen and face each other across a gap.", "check_against_measurements": {"summary": "Barriers for holes were compared with 18 photoemission values from three groups, mostly of simple oxides on GaN. A change of insulator within one group's values was 0.63 eV off, against 1.03 eV for predicting no change, but among the metal oxides alone it was hardly better than predicting no change. Barriers for electrons failed the same check (1.6 eV off, no better than no change), and oxynitrides, the interface's own dipole and the other properties are unchecked.", "properties": {"barrier for holes": {"bar": "missed, with an error in a change of 0.63 eV, where 0.5 was allowed and predicting no change gives 1.03", "least_change_taken_as_resolved": "0.65 eV"}}, "failed": {"barrier for electrons": "an error in a change of 1.63 eV, against a bar of 0.50 and 1.60 for predicting no change"}}, "caveats": ["By our own rule, a cell is partly crystallised if its cations' strongest Bragg peak is over half a perfect crystal's. Glassy ones have 0.15 to 0.4 of it, and some lie between.", "The hybrid's gaps of these glasses can miss those of real films by about 2 eV either way. Silica's is 9.9 eV against a measured 8.9 (Afanas'ev and Stesmans, 2000), and MgO's barriers on GaN are 2.3 eV for holes and 0.1 for electrons, against a measured 1.2 and 2.8 (Supardan and colleagues, 2019)."], "caution": "Some of these results are doubtful; see the notes after them.", "quench_ps": 13.8, "partly_crystallised": false, "strongest_bragg_peak_of_the_cations": 0.247, "barriers_ev": {"electrons": -0.132, "holes": 1.639}, "r2scan_gap_at_one_k_point_ev": 0.077, "largest_force_left_ev_angstrom": 0.146, "structure_from_learned_potential": {"lattice_angstrom": [[9.228, 5.328, 0.0], [-9.228, 5.328, 0.0], [0.0, 0.0, 45.614]], "sites_fractional": [["Si", 0.9959, 0.503, 0.6025], ["Si", 0.1654, 0.8288, 0.6026], ["Si", 0.0033, 0.0075, 0.6015], ["Si", 0.1662, 0.3417, 0.6021], ["Si", 0.3366, 0.6671, 0.601], ["Si", 0.3384, 0.1726, 0.6047], ["Si", 0.5026, 0.5011, 0.6003], ["Si", 0.6715, 0.8353, 0.6009], ["Si", 0.5048, 0.0041, 0.6008], ["Si", 0.6692, 0.3351, 0.599], ["Si", 0.8305, 0.665, 0.6015], ["Si", 0.8318, 0.1676, 0.5995], ["C", 0.1675, 0.6656, 0.5875], ["C", 0.3327, 0.0013, 0.5893], ["C", 0.1719, 0.1742, 0.5886], ["C", 0.3347, 0.5012, 0.5867], ["C", 0.5022, 0.835, 0.5875], ["C", 0.5, 0.3333, 0.5868], ["C", 0.667, 0.6679, 0.5864], ["C", 0.8355, 0.0025, 0.5862], ["C", 0.6673, 0.1675, 0.5854], ["C", 0.8342, 0.5027, 0.5857], ["C", 0.0008, 0.8357, 0.5886], ["C", 0.9987, 0.3365, 0.5873], ["Si", 0.1665, 0.6662, 0.5462], ["Si", 0.3327, 0.0006, 0.5469], ["Si", 0.1682, 0.1685, 0.5467], ["Si", 0.3332, 0.4998, 0.5458], ["Si", 0.5003, 0.8335, 0.546], ["Si", 0.4992, 0.3328, 0.5459], ["Si", 0.6668, 0.6668, 0.5457], ["Si", 0.8338, 0.0003, 0.5455], ["Si", 0.6667, 0.1666, 0.5451], ["Si", 0.8338, 0.5007, 0.5455], ["Si", 0.0001, 0.8337, 0.5466], ["Si", 0.9998, 0.3342, 0.5461], ["C", 0.1667, 0.5, 0.5319], ["C", 0.3333, 0.8333, 0.5319], ["C", 0.1667, 1.0, 0.5319], ["C", 0.3333, 0.3333, 0.5319], ["C", 0.5, 0.6667, 0.5319], ["C", 0.5, 0.1667, 0.5319], ["C", 0.6667, 0.5, 0.5319], ["C", 0.8333, 0.8333, 0.5319], ["C", 0.6667, 1.0, 0.5319], ["C", 0.8333, 0.3333, 0.5319], ["C", 0.0, 0.6667, 0.5319], ["C", 0.0, 0.1667, 0.5319], ["Si", 0.1667, 0.5, 0.4904], ["Si", 0.3333, 0.8333, 0.4904], ["Si", 0.1667, 1.0, 0.4904], ["Si", 0.3333, 0.3333, 0.4904], ["Si", 0.5, 0.6667, 0.4904], ["Si", 0.5, 0.1667, 0.4904], ["Si", 0.6667, 0.5, 0.4904], ["Si", 0.8333, 0.8333, 0.4904], ["Si", 0.6667, 1.0, 0.4904], ["Si", 0.8333, 0.3333, 0.4904], ["Si", 0.0, 0.6667, 0.4904], ["Si", 0.0, 0.1667, 0.4904], ["C", 0.1667, 0.6667, 0.4766], ["C", 0.3333, 0.0, 0.4766], ["C", 0.1667, 0.1667, 0.4766], ["C", 0.3333, 0.5, 0.4766], ["C", 0.5, 0.8333, 0.4766], ["C", 0.5, 0.3333, 0.4766], ["C", 0.6667, 0.6667, 0.4766], ["C", 0.8333, 0.0, 0.4766], ["C", 0.6667, 0.1667, 0.4766], ["C", 0.8333, 0.5, 0.4766], ["C", 0.0, 0.8333, 0.4766], ["C", 0.0, 0.3333, 0.4766], ["Si", 0.1667, 0.6667, 0.4352], ["Si", 0.3333, 0.0, 0.4352], ["Si", 0.1667, 0.1667, 0.4352], ["Si", 0.3333, 0.5, 0.4352], ["Si", 0.5, 0.8333, 0.4352], ["Si", 0.5, 0.3333, 0.4352], ["Si", 0.6667, 0.6667, 0.4352], ["Si", 0.8333, 0.0, 0.4352], ["Si", 0.6667, 0.1667, 0.4352], ["Si", 0.8333, 0.5, 0.4352], ["Si", 0.0, 0.8333, 0.4352], ["Si", 0.0, 0.3333, 0.4352], ["C", 1.0, 0.5, 0.4215], ["C", 0.1667, 0.8333, 0.4215], ["C", 0.0, 0.0, 0.4215], ["C", 0.1667, 0.3333, 0.4215], ["C", 0.3333, 0.6667, 0.4215], ["C", 0.3333, 0.1667, 0.4215], ["C", 0.5, 0.5, 0.4215], ["C", 0.6667, 0.8333, 0.4215], ["C", 0.5, 1.0, 0.4215], ["C", 0.6667, 0.3333, 0.4215], ["C", 0.8333, 0.6667, 0.4215], ["C", 0.8333, 0.1667, 0.4215], ["Si", 1.0, 0.5, 0.38], ["Si", 0.1667, 0.8333, 0.38], ["Si", 0.0, 0.0, 0.38], ["Si", 0.1667, 0.3333, 0.38], ["Si", 0.3333, 0.6667, 0.38], ["Si", 0.3333, 0.1667, 0.38], ["Si", 0.5, 0.5, 0.38], ["Si", 0.6667, 0.8333, 0.38], ["Si", 0.5, 1.0, 0.38], ["Si", 0.6667, 0.3333, 0.38], ["Si", 0.8333, 0.6667, 0.38], ["Si", 0.8333, 0.1667, 0.38], ["C", 0.1667, 0.6667, 0.3662], ["C", 0.3333, 0.0, 0.3662], ["C", 0.1667, 0.1667, 0.3662], ["C", 0.3333, 0.5, 0.3662], ["C", 0.5, 0.8333, 0.3662], ["C", 0.5, 0.3333, 0.3662], ["C", 0.6667, 0.6667, 0.3662], ["C", 0.8333, 0.0, 0.3662], ["C", 0.6667, 0.1667, 0.3662], ["C", 0.8333, 0.5, 0.3662], ["C", 0.0, 0.8333, 0.3662], ["C", 0.0, 0.3333, 0.3662], ["H", 0.1667, 0.6667, 0.3427], ["H", 0.3333, 0.0, 0.3427], ["H", 0.1667, 0.1667, 0.3427], ["H", 0.3333, 0.5, 0.3427], ["H", 0.5, 0.8333, 0.3427], ["H", 0.5, 0.3333, 0.3427], ["H", 0.6667, 0.6667, 0.3427], ["H", 0.8333, 0.0, 0.3427], ["H", 0.6667, 0.1667, 0.3427], ["H", 0.8333, 0.5, 0.3427], ["H", 0.0, 0.8333, 0.3427], ["H", 0.0, 0.3333, 0.3427], ["Si", 0.9982, 0.5032, 0.0009], ["Si", 0.1654, 0.836, 0.9999], ["Si", 0.0027, 0.9998, 0.0014], ["Si", 0.1696, 0.3366, 0.9997], ["Si", 0.33, 0.67, 0.999], ["Si", 0.3341, 0.1717, 0.9986], ["Si", 0.5001, 0.5025, 0.9991], ["Si", 0.6653, 0.8369, 0.0002], ["Si", 0.5011, 0.0024, 0.999], ["Si", 0.6677, 0.3364, 0.9993], ["Si", 0.8344, 0.671, 0.0001], ["Si", 0.8391, 0.1679, 0.996], ["C", 0.1649, 0.6687, 0.0139], ["C", 0.3341, 0.0042, 0.0125], ["C", 0.1682, 0.1695, 0.0139], ["C", 0.3344, 0.5038, 0.0135], ["C", 0.4978, 0.8345, 0.014], ["C", 0.501, 0.3355, 0.0133], ["C", 0.6662, 0.6687, 0.0131], ["C", 0.8354, 0.0032, 0.0131], ["C", 0.6712, 0.1694, 0.0116], ["C", 0.832, 0.5025, 0.0142], ["C", 0.0004, 0.8341, 0.015], ["C", 0.0004, 0.3349, 0.0124], ["Si", 0.1666, 0.6671, 0.0551], ["Si", 0.3336, 0.001, 0.0545], ["Si", 0.1674, 0.1674, 0.0551], ["Si", 0.3338, 0.501, 0.0548], ["Si", 0.4993, 0.8332, 0.0549], ["Si", 0.5001, 0.3335, 0.0547], ["Si", 0.6662, 0.6667, 0.0548], ["Si", 0.8335, 0.0012, 0.0547], ["Si", 0.6681, 0.167, 0.0541], ["Si", 0.833, 0.5005, 0.0553], ["Si", 1.0, 0.8331, 0.0556], ["Si", 0.9996, 0.3328, 0.0546], ["C", 0.1667, 0.5, 0.0689], ["C", 0.3333, 0.8333, 0.0689], ["C", 0.1667, 1.0, 0.0689], ["C", 0.3333, 0.3333, 0.0689], ["C", 0.5, 0.6667, 0.0689], ["C", 0.5, 0.1667, 0.0689], ["C", 0.6667, 0.5, 0.0689], ["C", 0.8333, 0.8333, 0.0689], ["C", 0.6667, 1.0, 0.0689], ["C", 0.8333, 0.3333, 0.0689], ["C", 0.0, 0.6667, 0.0689], ["C", 0.0, 0.1667, 0.0689], ["Si", 0.1667, 0.5, 0.1104], ["Si", 0.3333, 0.8333, 0.1104], ["Si", 0.1667, 1.0, 0.1104], ["Si", 0.3333, 0.3333, 0.1104], ["Si", 0.5, 0.6667, 0.1104], ["Si", 0.5, 0.1667, 0.1104], ["Si", 0.6667, 0.5, 0.1104], ["Si", 0.8333, 0.8333, 0.1104], ["Si", 0.6667, 1.0, 0.1104], ["Si", 0.8333, 0.3333, 0.1104], ["Si", 0.0, 0.6667, 0.1104], ["Si", 0.0, 0.1667, 0.1104], ["C", 0.1667, 0.6667, 0.1242], ["C", 0.3333, 0.0, 0.1242], ["C", 0.1667, 0.1667, 0.1242], ["C", 0.3333, 0.5, 0.1242], ["C", 0.5, 0.8333, 0.1242], ["C", 0.5, 0.3333, 0.1242], ["C", 0.6667, 0.6667, 0.1242], ["C", 0.8333, 0.0, 0.1242], ["C", 0.6667, 0.1667, 0.1242], ["C", 0.8333, 0.5, 0.1242], ["C", 0.0, 0.8333, 0.1242], ["C", 0.0, 0.3333, 0.1242], ["Si", 0.1667, 0.6667, 0.1656], ["Si", 0.3333, 0.0, 0.1656], ["Si", 0.1667, 0.1667, 0.1656], ["Si", 0.3333, 0.5, 0.1656], ["Si", 0.5, 0.8333, 0.1656], ["Si", 0.5, 0.3333, 0.1656], ["Si", 0.6667, 0.6667, 0.1656], ["Si", 0.8333, 0.0, 0.1656], ["Si", 0.6667, 0.1667, 0.1656], ["Si", 0.8333, 0.5, 0.1656], ["Si", 0.0, 0.8333, 0.1656], ["Si", 0.0, 0.3333, 0.1656], ["C", 1.0, 0.5, 0.1793], ["C", 0.1667, 0.8333, 0.1793], ["C", 0.0, 0.0, 0.1793], ["C", 0.1667, 0.3333, 0.1793], ["C", 0.3333, 0.6667, 0.1793], ["C", 0.3333, 0.1667, 0.1793], ["C", 0.5, 0.5, 0.1793], ["C", 0.6667, 0.8333, 0.1793], ["C", 0.5, 1.0, 0.1793], ["C", 0.6667, 0.3333, 0.1793], ["C", 0.8333, 0.6667, 0.1793], ["C", 0.8333, 0.1667, 0.1793], ["Si", 1.0, 0.5, 0.2208], ["Si", 0.1667, 0.8333, 0.2208], ["Si", 0.0, 0.0, 0.2208], ["Si", 0.1667, 0.3333, 0.2208], ["Si", 0.3333, 0.6667, 0.2208], ["Si", 0.3333, 0.1667, 0.2208], ["Si", 0.5, 0.5, 0.2208], ["Si", 0.6667, 0.8333, 0.2208], ["Si", 0.5, 1.0, 0.2208], ["Si", 0.6667, 0.3333, 0.2208], ["Si", 0.8333, 0.6667, 0.2208], ["Si", 0.8333, 0.1667, 0.2208], ["C", 0.1667, 0.6667, 0.2346], ["C", 0.3333, 0.0, 0.2346], ["C", 0.1667, 0.1667, 0.2346], ["C", 0.3333, 0.5, 0.2346], ["C", 0.5, 0.8333, 0.2346], ["C", 0.5, 0.3333, 0.2346], ["C", 0.6667, 0.6667, 0.2346], ["C", 0.8333, 0.0, 0.2346], ["C", 0.6667, 0.1667, 0.2346], ["C", 0.8333, 0.5, 0.2346], ["C", 0.0, 0.8333, 0.2346], ["C", 0.0, 0.3333, 0.2346], ["H", 0.1667, 0.6667, 0.2581], ["H", 0.3333, 0.0, 0.2581], ["H", 0.1667, 0.1667, 0.2581], ["H", 0.3333, 0.5, 0.2581], ["H", 0.5, 0.8333, 0.2581], ["H", 0.5, 0.3333, 0.2581], ["H", 0.6667, 0.6667, 0.2581], ["H", 0.8333, 0.0, 0.2581], ["H", 0.6667, 0.1667, 0.2581], ["H", 0.8333, 0.5, 0.2581], ["H", 0.0, 0.8333, 0.2581], ["H", 0.0, 0.3333, 0.2581], ["O", 0.8224, 0.162, 0.6353], ["O", 0.3276, 0.1675, 0.8496], ["O", 0.6644, 0.0965, 0.7941], ["Ge", 0.3242, 0.0744, 0.6752], ["N", 0.0562, 0.7409, 0.9154], ["N", 0.8027, 0.7924, 0.81], ["Hf", 0.8029, 0.49, 0.665], ["Ge", 0.6101, 0.6684, 0.8164], ["N", 0.9376, 0.6683, 0.6963], ["Ge", 0.6225, 0.966, 0.7188], ["Hf", 0.9249, 0.1005, 0.6677], ["N", 0.8436, 0.6708, 0.9621], ["Ge", 0.4929, 0.8466, 0.9459], ["Ge", 0.8787, 0.8801, 0.8453], ["N", 0.3251, 0.6879, 0.9615], ["O", 0.4654, 0.8058, 0.7128], ["O", 0.8713, 0.7442, 0.8689], ["Ge", 0.8054, 0.9802, 0.94], ["Hf", 0.8914, 0.6093, 0.7483], ["Ge", 0.6515, 0.2831, 0.7106], ["N", 0.3538, 0.1926, 0.6428], ["O", 0.7513, 0.4171, 0.7372], ["O", 0.8944, 0.9066, 0.9186], ["Ge", 0.3354, 0.3433, 0.9457], ["O", 0.5713, 0.0818, 0.8656], ["Ge", 0.9264, 0.6331, 0.8872], ["O", 0.1515, 0.8332, 0.964], ["N", 0.2172, 0.2656, 0.7472], ["O", 0.6932, 0.8452, 0.6357], ["O", 0.1147, 0.4945, 0.9157], ["O", 0.747, 0.961, 0.746], ["Ge", 0.1338, 0.7311, 0.8383], ["O", 0.1011, 0.6938, 0.7487], ["Ge", 0.2302, 0.303, 0.7086], ["O", 0.5655, 0.6629, 0.907], ["O", 0.8173, 0.645, 0.6363], ["O", 0.4497, 0.8058, 0.8663], ["O", 0.8935, 0.917, 0.6883], ["O", 0.64, 0.9368, 0.914], ["O", 0.3088, 0.1971, 0.6991], ["O", 0.9531, 0.3145, 0.7586], ["O", 0.5215, 0.0164, 0.636], ["O", 0.5064, 0.5019, 0.6357], ["O", 0.6788, 0.3525, 0.9632], ["O", 0.2289, 0.6791, 0.8147], ["Ge", 0.1744, 0.6753, 0.9359], ["Ge", 0.6632, 0.788, 0.6744], ["Ge", 0.4069, 0.9347, 0.8837], ["N", 0.1866, 0.6144, 0.6877], ["O", 0.5586, 0.5023, 0.7994], ["N", 0.8676, 0.1719, 0.9559], ["Ge", 0.5963, 0.1281, 0.8291], ["O", 0.156, 0.3646, 0.6377], ["Ge", 0.6582, 0.1301, 0.6618], ["O", 0.3319, 0.1901, 0.9626], ["N", 0.9862, 0.5692, 0.8541], ["O", 0.2489, 0.5278, 0.7534], ["O", 0.0086, 0.035, 0.6363], ["O", 0.4885, 0.4905, 0.9631], ["O", 0.2138, 0.1138, 0.7958], ["N", 0.4157, 0.0069, 0.8101], ["Ge", 0.0057, 0.1825, 0.8185], ["Ge", 0.6007, 0.8102, 0.8826], ["O", 0.7506, 0.9186, 0.8611], ["O", 0.4045, 0.8612, 0.7647], ["Ge", 0.4508, 0.3757, 0.6656], ["O", 0.0015, 0.9832, 0.9658], ["N", 0.7834, 0.2915, 0.6834], ["O", 0.5033, 0.0015, 0.9633], ["O", 0.3466, 0.6615, 0.6365], ["Ge", 0.6458, 0.4015, 0.7975], ["O", 0.676, 0.3297, 0.6339], ["Ge", 0.5043, 0.5062, 0.8861], ["O", 0.3534, 0.8196, 0.9166], ["Ge", 0.3971, 0.8156, 0.802], ["N", 0.6052, 0.4085, 0.6875], ["N", 0.9918, 0.5005, 0.9622], ["O", 0.8482, 0.5072, 0.7934], ["Hf", 0.2697, 0.6935, 0.7323], ["N", 0.3465, 0.4538, 0.6846], ["O", 0.1669, 0.8161, 0.638], ["Ge", 0.1359, 0.3542, 0.7673], ["N", 0.6576, 0.85, 0.9632], ["O", 0.5644, 0.3902, 0.8735], ["O", 0.5298, 0.2611, 0.7753], ["O", 0.0244, 0.065, 0.8436], ["N", 0.6346, 0.1256, 0.7385], ["Ge", 0.0063, 0.8656, 0.7072], ["N", 0.026, 0.9352, 0.7457], ["Ge", 0.4066, 0.2234, 0.8849], ["Ge", 0.0325, 0.3616, 0.9446], ["O", 0.7965, 0.4853, 0.9088], ["O", 0.0947, 0.8534, 0.8193], ["O", 0.393, 0.0769, 0.9037], ["O", 0.5445, 0.6238, 0.8533], ["O", 0.0549, 0.2415, 0.6956], ["Ge", 0.8753, 0.4187, 0.829], ["N", 0.7018, 0.9984, 0.6822], ["O", 0.7785, 0.7103, 0.754], ["O", 0.247, 0.8766, 0.8618], ["O", 0.3323, 0.0484, 0.7464], ["N", 0.3522, 0.3436, 0.9055], ["Ge", 0.2545, 0.0282, 0.8239], ["N", 0.1844, 0.9079, 0.6911], ["O", 0.1565, 0.3442, 0.8055], ["N", 0.1779, 0.3439, 0.9617], ["O", 0.9059, 0.2701, 0.8316], ["N", 0.9189, 0.0763, 0.7861], ["N", 0.6791, 0.3233, 0.8302], ["Ge", 0.4844, 0.0757, 0.7673], ["Ge", 0.117, 0.7281, 0.674], ["Ge", 0.2006, 0.0907, 0.7576], ["O", 0.9844, 0.5128, 0.6377], ["Ge", 0.988, 0.8326, 0.9424], ["O", 0.4987, 0.104, 0.6867], ["Ge", 0.8048, 0.1351, 0.7663], ["Ge", 0.8264, 0.5051, 0.9471], ["O", 0.521, 0.7561, 0.802], ["Ge", 0.862, 0.8875, 0.7709], ["Ge", 0.2487, 0.5228, 0.6629]]}, "structure_after_r2scan": {"lattice_angstrom": [[9.228, 5.328, 0.0], [-9.228, 5.328, 0.0], [0.0, 0.0, 45.614]], "sites_fractional": [["Si", 0.9959, 0.5008, 0.6019], ["Si", 0.1659, 0.8269, 0.6022], ["Si", 0.0034, 0.0039, 0.6008], ["Si", 0.1659, 0.3392, 0.6016], ["Si", 0.3372, 0.6651, 0.601], ["Si", 0.3355, 0.1681, 0.6037], ["Si", 0.501, 0.4981, 0.6001], ["Si", 0.6716, 0.8347, 0.6004], ["Si", 0.5021, 0.0007, 0.6001], ["Si", 0.6675, 0.3337, 0.5988], ["Si", 0.8303, 0.6645, 0.601], ["Si", 0.8305, 0.1653, 0.6], ["C", 0.1675, 0.6632, 0.5878], ["C", 0.3314, 0.9984, 0.5889], ["C", 0.1705, 0.1716, 0.5884], ["C", 0.3343, 0.4993, 0.5868], ["C", 0.5019, 0.8333, 0.5875], ["C", 0.4984, 0.331, 0.5869], ["C", 0.6658, 0.6661, 0.5868], ["C", 0.8357, 0.0014, 0.5864], ["C", 0.6663, 0.1658, 0.5859], ["C", 0.8335, 0.5012, 0.586], ["C", 0.0007, 0.833, 0.5885], ["C", 0.9972, 0.3337, 0.5878], ["Si", 0.1666, 0.6657, 0.5461], ["Si", 0.3325, 1.0, 0.5465], ["Si", 0.1681, 0.1682, 0.5464], ["Si", 0.3334, 0.4996, 0.5456], ["Si", 0.5003, 0.833, 0.5458], ["Si", 0.499, 0.3325, 0.5456], ["Si", 0.6665, 0.6665, 0.5456], ["Si", 0.8339, 0.0004, 0.5454], ["Si", 0.6668, 0.1665, 0.5451], ["Si", 0.8338, 0.5005, 0.5453], ["Si", 0.0002, 0.8331, 0.5463], ["Si", 0.9994, 0.3335, 0.546], ["C", 0.1667, 0.5, 0.5319], ["C", 0.3333, 0.8333, 0.5319], ["C", 0.1667, 1.0, 0.5319], ["C", 0.3333, 0.3333, 0.5319], ["C", 0.5, 0.6667, 0.5319], ["C", 0.5, 0.1667, 0.5319], ["C", 0.6667, 0.5, 0.5319], ["C", 0.8333, 0.8333, 0.5319], ["C", 0.6667, 1.0, 0.5319], ["C", 0.8333, 0.3333, 0.5319], ["C", 0.0, 0.6667, 0.5319], ["C", 0.0, 0.1667, 0.5319], ["Si", 0.1667, 0.5, 0.4904], ["Si", 0.3333, 0.8333, 0.4904], ["Si", 0.1667, 1.0, 0.4904], ["Si", 0.3333, 0.3333, 0.4904], ["Si", 0.5, 0.6667, 0.4904], ["Si", 0.5, 0.1667, 0.4904], ["Si", 0.6667, 0.5, 0.4904], ["Si", 0.8333, 0.8333, 0.4904], ["Si", 0.6667, 1.0, 0.4904], ["Si", 0.8333, 0.3333, 0.4904], ["Si", 0.0, 0.6667, 0.4904], ["Si", 0.0, 0.1667, 0.4904], ["C", 0.1667, 0.6667, 0.4766], ["C", 0.3333, 0.0, 0.4766], ["C", 0.1667, 0.1667, 0.4766], ["C", 0.3333, 0.5, 0.4766], ["C", 0.5, 0.8333, 0.4766], ["C", 0.5, 0.3333, 0.4766], ["C", 0.6667, 0.6667, 0.4766], ["C", 0.8333, 0.0, 0.4766], ["C", 0.6667, 0.1667, 0.4766], ["C", 0.8333, 0.5, 0.4766], ["C", 0.0, 0.8333, 0.4766], ["C", 0.0, 0.3333, 0.4766], ["Si", 0.1667, 0.6667, 0.4352], ["Si", 0.3333, 0.0, 0.4352], ["Si", 0.1667, 0.1667, 0.4352], ["Si", 0.3333, 0.5, 0.4352], ["Si", 0.5, 0.8333, 0.4352], ["Si", 0.5, 0.3333, 0.4352], ["Si", 0.6667, 0.6667, 0.4352], ["Si", 0.8333, 0.0, 0.4352], ["Si", 0.6667, 0.1667, 0.4352], ["Si", 0.8333, 0.5, 0.4352], ["Si", 0.0, 0.8333, 0.4352], ["Si", 0.0, 0.3333, 0.4352], ["C", 1.0, 0.5, 0.4215], ["C", 0.1667, 0.8333, 0.4215], ["C", 0.0, 0.0, 0.4215], ["C", 0.1667, 0.3333, 0.4215], ["C", 0.3333, 0.6667, 0.4215], ["C", 0.3333, 0.1667, 0.4215], ["C", 0.5, 0.5, 0.4215], ["C", 0.6667, 0.8333, 0.4215], ["C", 0.5, 1.0, 0.4215], ["C", 0.6667, 0.3333, 0.4215], ["C", 0.8333, 0.6667, 0.4215], ["C", 0.8333, 0.1667, 0.4215], ["Si", 1.0, 0.5, 0.38], ["Si", 0.1667, 0.8333, 0.38], ["Si", 0.0, 0.0, 0.38], ["Si", 0.1667, 0.3333, 0.38], ["Si", 0.3333, 0.6667, 0.38], ["Si", 0.3333, 0.1667, 0.38], ["Si", 0.5, 0.5, 0.38], ["Si", 0.6667, 0.8333, 0.38], ["Si", 0.5, 1.0, 0.38], ["Si", 0.6667, 0.3333, 0.38], ["Si", 0.8333, 0.6667, 0.38], ["Si", 0.8333, 0.1667, 0.38], ["C", 0.1667, 0.6667, 0.3662], ["C", 0.3333, 0.0, 0.3662], ["C", 0.1667, 0.1667, 0.3662], ["C", 0.3333, 0.5, 0.3662], ["C", 0.5, 0.8333, 0.3662], ["C", 0.5, 0.3333, 0.3662], ["C", 0.6667, 0.6667, 0.3662], ["C", 0.8333, 0.0, 0.3662], ["C", 0.6667, 0.1667, 0.3662], ["C", 0.8333, 0.5, 0.3662], ["C", 0.0, 0.8333, 0.3662], ["C", 0.0, 0.3333, 0.3662], ["H", 0.1667, 0.6667, 0.3427], ["H", 0.3333, 0.0, 0.3427], ["H", 0.1667, 0.1667, 0.3427], ["H", 0.3333, 0.5, 0.3427], ["H", 0.5, 0.8333, 0.3427], ["H", 0.5, 0.3333, 0.3427], ["H", 0.6667, 0.6667, 0.3427], ["H", 0.8333, 0.0, 0.3427], ["H", 0.6667, 0.1667, 0.3427], ["H", 0.8333, 0.5, 0.3427], ["H", 0.0, 0.8333, 0.3427], ["H", 0.0, 0.3333, 0.3427], ["Si", 0.9972, 0.5005, 0.0013], ["Si", 0.1646, 0.8323, 0.0002], ["Si", 0.0033, 0.9971, 0.0013], ["Si", 0.1686, 0.3338, 0.9999], ["Si", 0.3292, 0.667, 0.9997], ["Si", 0.3331, 0.1694, 0.9989], ["Si", 0.4985, 0.4996, 0.9993], ["Si", 0.6644, 0.8344, 0.0004], ["Si", 0.5, 0.0005, 0.9992], ["Si", 0.6663, 0.3341, 0.9998], ["Si", 0.8331, 0.6683, 0.0003], ["Si", 0.8374, 0.1648, 0.9961], ["C", 0.1638, 0.6658, 0.0143], ["C", 0.3328, 0.0014, 0.0125], ["C", 0.167, 0.167, 0.014], ["C", 0.3332, 0.5009, 0.0137], ["C", 0.4971, 0.8327, 0.0142], ["C", 0.5, 0.3332, 0.0136], ["C", 0.6649, 0.6663, 0.0132], ["C", 0.8353, 0.0006, 0.013], ["C", 0.6697, 0.1669, 0.0118], ["C", 0.8311, 0.5001, 0.0144], ["C", 0.9997, 0.8314, 0.0151], ["C", 0.9993, 0.3322, 0.0125], ["Si", 0.1664, 0.6666, 0.0553], ["Si", 0.3333, 0.0006, 0.0545], ["Si", 0.1671, 0.167, 0.0551], ["Si", 0.3337, 0.5005, 0.0549], ["Si", 0.4993, 0.8329, 0.0551], ["Si", 0.5, 0.3333, 0.0549], ["Si", 0.6661, 0.6663, 0.0548], ["Si", 0.8337, 0.0009, 0.0547], ["Si", 0.6679, 0.1667, 0.0542], ["Si", 0.8329, 0.5003, 0.0554], ["Si", 1.0, 0.8328, 0.0556], ["Si", 0.9995, 0.3324, 0.0546], ["C", 0.1667, 0.5, 0.0689], ["C", 0.3333, 0.8333, 0.0689], ["C", 0.1667, 1.0, 0.0689], ["C", 0.3333, 0.3333, 0.0689], ["C", 0.5, 0.6667, 0.0689], ["C", 0.5, 0.1667, 0.0689], ["C", 0.6667, 0.5, 0.0689], ["C", 0.8333, 0.8333, 0.0689], ["C", 0.6667, 1.0, 0.0689], ["C", 0.8333, 0.3333, 0.0689], ["C", 0.0, 0.6667, 0.0689], ["C", 0.0, 0.1667, 0.0689], ["Si", 0.1667, 0.5, 0.1104], ["Si", 0.3333, 0.8333, 0.1104], ["Si", 0.1667, 1.0, 0.1104], ["Si", 0.3333, 0.3333, 0.1104], ["Si", 0.5, 0.6667, 0.1104], ["Si", 0.5, 0.1667, 0.1104], ["Si", 0.6667, 0.5, 0.1104], ["Si", 0.8333, 0.8333, 0.1104], ["Si", 0.6667, 1.0, 0.1104], ["Si", 0.8333, 0.3333, 0.1104], ["Si", 0.0, 0.6667, 0.1104], ["Si", 0.0, 0.1667, 0.1104], ["C", 0.1667, 0.6667, 0.1242], ["C", 0.3333, 0.0, 0.1242], ["C", 0.1667, 0.1667, 0.1242], ["C", 0.3333, 0.5, 0.1242], ["C", 0.5, 0.8333, 0.1242], ["C", 0.5, 0.3333, 0.1242], ["C", 0.6667, 0.6667, 0.1242], ["C", 0.8333, 0.0, 0.1242], ["C", 0.6667, 0.1667, 0.1242], ["C", 0.8333, 0.5, 0.1242], ["C", 0.0, 0.8333, 0.1242], ["C", 0.0, 0.3333, 0.1242], ["Si", 0.1667, 0.6667, 0.1656], ["Si", 0.3333, 0.0, 0.1656], ["Si", 0.1667, 0.1667, 0.1656], ["Si", 0.3333, 0.5, 0.1656], ["Si", 0.5, 0.8333, 0.1656], ["Si", 0.5, 0.3333, 0.1656], ["Si", 0.6667, 0.6667, 0.1656], ["Si", 0.8333, 0.0, 0.1656], ["Si", 0.6667, 0.1667, 0.1656], ["Si", 0.8333, 0.5, 0.1656], ["Si", 0.0, 0.8333, 0.1656], ["Si", 0.0, 0.3333, 0.1656], ["C", 1.0, 0.5, 0.1793], ["C", 0.1667, 0.8333, 0.1793], ["C", 0.0, 0.0, 0.1793], ["C", 0.1667, 0.3333, 0.1793], ["C", 0.3333, 0.6667, 0.1793], ["C", 0.3333, 0.1667, 0.1793], ["C", 0.5, 0.5, 0.1793], ["C", 0.6667, 0.8333, 0.1793], ["C", 0.5, 1.0, 0.1793], ["C", 0.6667, 0.3333, 0.1793], ["C", 0.8333, 0.6667, 0.1793], ["C", 0.8333, 0.1667, 0.1793], ["Si", 1.0, 0.5, 0.2208], ["Si", 0.1667, 0.8333, 0.2208], ["Si", 0.0, 0.0, 0.2208], ["Si", 0.1667, 0.3333, 0.2208], ["Si", 0.3333, 0.6667, 0.2208], ["Si", 0.3333, 0.1667, 0.2208], ["Si", 0.5, 0.5, 0.2208], ["Si", 0.6667, 0.8333, 0.2208], ["Si", 0.5, 1.0, 0.2208], ["Si", 0.6667, 0.3333, 0.2208], ["Si", 0.8333, 0.6667, 0.2208], ["Si", 0.8333, 0.1667, 0.2208], ["C", 0.1667, 0.6667, 0.2346], ["C", 0.3333, 0.0, 0.2346], ["C", 0.1667, 0.1667, 0.2346], ["C", 0.3333, 0.5, 0.2346], ["C", 0.5, 0.8333, 0.2346], ["C", 0.5, 0.3333, 0.2346], ["C", 0.6667, 0.6667, 0.2346], ["C", 0.8333, 0.0, 0.2346], ["C", 0.6667, 0.1667, 0.2346], ["C", 0.8333, 0.5, 0.2346], ["C", 0.0, 0.8333, 0.2346], ["C", 0.0, 0.3333, 0.2346], ["H", 0.1667, 0.6667, 0.2581], ["H", 0.3333, 0.0, 0.2581], ["H", 0.1667, 0.1667, 0.2581], ["H", 0.3333, 0.5, 0.2581], ["H", 0.5, 0.8333, 0.2581], ["H", 0.5, 0.3333, 0.2581], ["H", 0.6667, 0.6667, 0.2581], ["H", 0.8333, 0.0, 0.2581], ["H", 0.6667, 0.1667, 0.2581], ["H", 0.8333, 0.5, 0.2581], ["H", 0.0, 0.8333, 0.2581], ["H", 0.0, 0.3333, 0.2581], ["O", 0.8163, 0.155, 0.6366], ["O", 0.3194, 0.1529, 0.8497], ["O", 0.6567, 0.0702, 0.7951], ["Ge", 0.3133, 0.0596, 0.6746], ["N", 0.0514, 0.7345, 0.9157], ["N", 0.7922, 0.7776, 0.8103], ["Hf", 0.8096, 0.4934, 0.6628], ["Ge", 0.6003, 0.6476, 0.8161], ["N", 0.9289, 0.6524, 0.6968], ["Ge", 0.6129, 0.9482, 0.7195], ["Hf", 0.9156, 0.0758, 0.6663], ["N", 0.8422, 0.667, 0.9624], ["Ge", 0.4885, 0.8412, 0.9462], ["Ge", 0.8712, 0.8651, 0.8453], ["N", 0.3225, 0.6841, 0.9622], ["O", 0.4613, 0.7841, 0.7137], ["O", 0.8621, 0.7315, 0.8696], ["Ge", 0.7995, 0.9777, 0.9396], ["Hf", 0.8838, 0.5914, 0.7479], ["Ge", 0.6321, 0.2588, 0.7131], ["N", 0.3481, 0.1812, 0.6426], ["O", 0.7332, 0.3996, 0.738], ["O", 0.8902, 0.9037, 0.9189], ["Ge", 0.3337, 0.3388, 0.9458], ["O", 0.5666, 0.0641, 0.8652], ["Ge", 0.923, 0.6238, 0.8874], ["O", 0.1483, 0.8218, 0.9642], ["N", 0.2023, 0.2435, 0.7465], ["O", 0.6982, 0.8499, 0.6357], ["O", 0.1135, 0.4925, 0.9162], ["O", 0.736, 0.9428, 0.7467], ["Ge", 0.1266, 0.7156, 0.8384], ["O", 0.093, 0.6729, 0.7484], ["Ge", 0.222, 0.2854, 0.708], ["O", 0.5692, 0.6539, 0.9066], ["O", 0.8169, 0.646, 0.6365], ["O", 0.442, 0.7887, 0.8676], ["O", 0.8779, 0.8949, 0.6885], ["O", 0.6357, 0.9298, 0.914], ["O", 0.3063, 0.184, 0.6994], ["O", 0.9396, 0.2933, 0.759], ["O", 0.5114, 0.0069, 0.6358], ["O", 0.5039, 0.495, 0.636], ["O", 0.6775, 0.3497, 0.9638], ["O", 0.2198, 0.6621, 0.8147], ["Ge", 0.1705, 0.6732, 0.9372], ["Ge", 0.6467, 0.7743, 0.6722], ["Ge", 0.4012, 0.9221, 0.8837], ["N", 0.1822, 0.6022, 0.6874], ["O", 0.5507, 0.4824, 0.7991], ["N", 0.8678, 0.1679, 0.956], ["Ge", 0.59, 0.1103, 0.8287], ["O", 0.1582, 0.3617, 0.6375], ["Ge", 0.6447, 0.1105, 0.6618], ["O", 0.3312, 0.1871, 0.9631], ["N", 0.9779, 0.5551, 0.8544], ["O", 0.2349, 0.5047, 0.7526], ["O", 0.011, 0.0238, 0.6361], ["O", 0.4854, 0.4871, 0.9633], ["O", 0.2064, 0.0967, 0.7956], ["N", 0.407, 0.9884, 0.8102], ["Ge", 0.998, 0.1657, 0.8189], ["Ge", 0.5974, 0.8008, 0.8831], ["O", 0.7448, 0.9062, 0.8611], ["O", 0.3938, 0.8412, 0.7647], ["Ge", 0.4414, 0.3592, 0.6639], ["O", 0.008, 0.9801, 0.9658], ["N", 0.7557, 0.2808, 0.6829], ["O", 0.5014, 0.9973, 0.9635], ["O", 0.3507, 0.6594, 0.637], ["Ge", 0.6391, 0.3828, 0.7966], ["O", 0.6706, 0.3314, 0.6341], ["Ge", 0.5039, 0.4961, 0.8855], ["O", 0.3494, 0.8143, 0.9174], ["Ge", 0.3888, 0.7969, 0.8021], ["N", 0.5998, 0.3859, 0.687], ["N", 0.9899, 0.4961, 0.9625], ["O", 0.8424, 0.4913, 0.7932], ["Hf", 0.2613, 0.6732, 0.7322], ["N", 0.3431, 0.4391, 0.6847], ["O", 0.1707, 0.8138, 0.6381], ["Ge", 0.1232, 0.3319, 0.7671], ["N", 0.655, 0.8484, 0.9634], ["O", 0.5617, 0.3771, 0.8733], ["O", 0.5175, 0.2382, 0.7757], ["O", 0.0174, 0.0496, 0.8441], ["N", 0.6205, 0.1054, 0.7392], ["Ge", 0.9945, 0.848, 0.7071], ["N", 0.014, 0.9149, 0.7459], ["Ge", 0.4019, 0.2128, 0.8847], ["Ge", 0.0312, 0.3586, 0.9446], ["O", 0.7934, 0.4776, 0.9092], ["O", 0.0866, 0.8389, 0.8201], ["O", 0.3894, 0.0663, 0.9032], ["O", 0.5351, 0.607, 0.8529], ["O", 0.0471, 0.2184, 0.6937], ["Ge", 0.8684, 0.403, 0.8292], ["N", 0.6939, 0.9894, 0.683], ["O", 0.7695, 0.6894, 0.7548], ["O", 0.2406, 0.8602, 0.862], ["O", 0.3178, 0.0253, 0.7463], ["N", 0.3525, 0.3363, 0.9057], ["Ge", 0.248, 0.0133, 0.824], ["N", 0.1725, 0.8941, 0.6909], ["O", 0.1477, 0.3266, 0.8053], ["N", 0.1762, 0.3403, 0.9617], ["O", 0.9002, 0.2544, 0.8324], ["N", 0.9139, 0.0585, 0.7863], ["N", 0.6721, 0.3049, 0.8294], ["Ge", 0.4681, 0.0523, 0.7675], ["Ge", 0.1163, 0.7184, 0.673], ["Ge", 0.1886, 0.071, 0.7574], ["O", 0.9818, 0.5088, 0.638], ["Ge", 0.9838, 0.8282, 0.9423], ["O", 0.4852, 0.0848, 0.6872], ["Ge", 0.7958, 0.1136, 0.7674], ["Ge", 0.8242, 0.5008, 0.9474], ["O", 0.5073, 0.7312, 0.8016], ["Ge", 0.8521, 0.8673, 0.7714], ["Ge", 0.2514, 0.5161, 0.6624]]}, "definitions": "The barrier for holes is the channel's valence edge less the insulator's, and that for electrons is the insulator's conduction edge less the channel's. By our own rule, the glass's valence edge passes over one filled level for every 20 anions, which in oxides usually puts it 0.2 to 0.7 eV under the highest, and with nitrogen can put it further. Its conduction edge passes over up to as many empty levels that are spread over fewer than ten atoms.", "notes_on_the_results": {"known_limit": "Against 12 measured cases on GaN and SiC, ten of this method's conduction edges were within about 0.8 eV, as often high as low. MgO's was about 3 eV too low, and that of an oxide of Al and Ti 1.5 eV too high. So a change in the barrier for electrons between insulators was no better than predicting none. "}, "run_times": ["r²SCAN and HSE06 on the channel's crystal (8 atoms): 8 s on 16 vCPUs (Intel Xeon).", "melt, quench and vibrations of the glass with PET-MAD, 6 runs (115 atoms): 2,182 to 2,386 s each on 4 vCPUs (AMD EPYC).", "r²SCAN relaxation of the glass in the DFT code, 6 runs (115 atoms): 84 to 651 s each on 16 vCPUs (AMD EPYC, Intel Xeon).", "levels of the glass in the DFT code, once with HSE06 and twice with dielectric-dependent PBE0, 6 runs (115 atoms): 529 to 920 s each on 16 vCPUs (AMD EPYC, Intel Xeon).", "melt and quench of the insulator on the channel with PET-MAD, 10 runs (288 atoms): 850 to 1,805 s each on 16 vCPUs (AMD EPYC, Intel Xeon).", "r²SCAN relaxation of the stack in the DFT code, 10 runs (384 atoms): 177 to 505 s each on 16 vCPUs (AMD EPYC)."]}